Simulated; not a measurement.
{"formula": "Y4PTe2S", "space_group": "P2/m", "property": "electric field gradients and quadrupole couplings", "method": {"name": "r²SCAN+rVV10", "program": "dft", "known_error": "In our tests on 74 crystals, 83 quadrupole couplings of various elements lay typically 10% from the measured ones, and within 25% four times in five, though small ones can be far off."}, "notes": ["The gradients are for atoms at rest. Vzz is the tensor's principal value of largest size. A coupling is the size of eQVzz/h, for the isotope's tabulated quadrupole moment Q (Stone, IAEA, INDC(NDS)-0833, 2021). A site's number counts its element's sites in the structure's order.", "Spin–orbit coupling is left out, which can move the gradients at and beside Te. In our tests it moved some heavy elements' by next to nothing, and Bi's in Bi₂Se₃ by over half."], "caution": "Some of these results are doubtful; see the notes after them.", "structure": {"cell": {"a": 7.069, "b": 4.089, "c": 7.368, "beta": 108.67}, "sites": [["Y", "2m", 0.2607, 0, 0.7923], ["Y", "2n", 0.233, 0.5, 0.2083], ["P", "1a", 0, 0, 0], ["Te", "1f", 0, 0.5, 0.5], ["Te", "1g", 0.5, 0, 0.5], ["S", "1e", 0.5, 0.5, 0]], "relaxed_in": "r²SCAN+rVV10", "starting_structure": "a calculated one from the Alexandria database"}, "values": {"sites": {"Y1": {"Vzz_1e21_V_per_m2": -3.01, "asymmetry": 0.04}, "Y2": {"Vzz_1e21_V_per_m2": 2.87, "asymmetry": 0.23}, "P": {"Vzz_1e21_V_per_m2": 0.23, "asymmetry": 0.81}, "Te1": {"Vzz_1e21_V_per_m2": 6.19, "asymmetry": 0.07}, "Te2": {"Vzz_1e21_V_per_m2": 7.0, "asymmetry": 0.1}, "S": {"Vzz_1e21_V_per_m2": 0.53, "asymmetry": 0.31, "Vzz_axis": "along b", "isotope": "33S", "quadrupole_coupling_size_MHz": 0.889, "highest_NQR_line_MHz": 0.452}}}, "ground_state": {"method": "r²SCAN+rVV10", "program": "dft", "energy_above_hull_meV_per_atom": 17, "magnetic_order": "none"}, "notes_on_the_results": {"notes": ["By Löwdin's projections, S's p orbital along the axis of Vzz holds 1.56 electrons, and the two across it 1.57 each on average. These counts move charge from anions to cations, so they compare only between sites with like neighbours, and to about 0.03 electron. In our tests an imbalance of under 0.2 electron followed the gradient poorly.", "At Y1, Y2, P, Te1 and Te2, a coarser mesh of k-points may change the gradient by up to a quarter, or by 0.04 × 10²¹ V/m² where it is small.", "Where the asymmetry is near 1, Vzz's sign and axis say little."]}, "run_times": {"this_property": ["r²SCAN+rVV10 single point with electric field gradients, 2 runs (8 atoms): 19 s (972 k-points) and 27 s (1,936 k-points) on 16 vCPUs (AMD EPYC).", "r²SCAN+rVV10 single point (8 atoms, 420 k-points): 16 s on 16 vCPUs (AMD EPYC).", "Together these used 17 vCPU-minutes."]}}